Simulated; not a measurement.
{"formula": "Bi2Cu2O2TeSe", "space_group": "P4mm", "property": "effective masses", "method": {"name": "r²SCAN without spin–orbit coupling or phonons, as the bare bands' conductivity masses, averaged over each edge's carriers at 300 K", "program": "The DFT code and BoltzTraP2 26.3.1"}, "notes": ["A carrier's mass is the harmonic mean over directions.", "The distance to the next band is the least at one k-point, among the states within 0.1 eV of the edge.", "Spin–orbit coupling on its heavy atoms can change the masses markedly.", "Coordinates of k are in the reciprocal axes of the conventional cell.", "The remaining notes are on the crystal's structure and ground state.", "r²SCAN puts Cu's and Ag's filled d levels too high, so such a compound's gap is typically 0.6 to 1.1 eV too narrow, and can close.", "With spin–orbit coupling a gap in r²SCAN is usually too narrow, so it needn't be nearer the real one than the gap without."], "caution": "Some of these results are doubtful; see the notes after them.", "structure": {"cell": {"a": 3.973, "c": 9.343}, "sites": [["Bi", "1a", 0, 0, 0], ["Bi", "1b", 0.5, 0.5, 0.2642], ["Cu", "2c", 0.5, 0, 0.6536], ["O", "2c", 0.5, 0, 0.1286], ["Te", "1a", 0, 0, 0.4628], ["Se", "1b", 0.5, 0.5, 0.8128]], "relaxed_in": "r²SCAN", "starting_structure": "a calculated one from the Open Quantum Materials Database"}, "values": {"electron_mass_mₑ": 0.28, "electron_masses_by_direction_mₑ": {"in the ab plane": 0.19, "along c": 3.2}, "electron_density_of_states_mass_mₑ": 0.41, "effective_density_of_conduction_states_at_300_K_per_cm3": 6.7e+18, "conduction_bottom_at": "Z", "distance_to_the_next_conduction_band_eV": 0.58, "hole_mass_mₑ": 0.56, "hole_masses_by_direction_mₑ": {"in the ab plane": 0.39, "along c": 6.7}, "hole_density_of_states_mass_mₑ": 4.1, "effective_density_of_valence_states_at_300_K_per_cm3": 2.1e+20, "valence_top_at": "near k = (0.38, 0, 0.5)", "distance_to_the_next_valence_band_eV": 0.44}, "ground_state": {"method": "r²SCAN", "program": "dft", "energy_above_hull_meV_per_atom": 24, "magnetic_order": "none"}, "notes_on_the_results": {"notes": ["HSE06 puts the valence top at X, so the holes' masses may differ from these.", "Spin–orbit coupling may invert these bands, which would make these masses false."], "on_the_method": {"known_error": "Spin–orbit coupling takes much of this crystal's gap, so these masses can be far off, which our tests don't cover."}}, "run_times": {"this_property": ["r²SCAN single point with band energies, 2 runs (8 atoms, 144 k-points): 11 s (bands at 1 k-point) and 18 s (bands at 50 k-points) on 4 vCPUs (AMD EPYC).", "r²SCAN single point with band energies, 5 runs (8 atoms, 144 k-points): from 14 s (bands at 254 k-points) to 21 s (bands at 320 k-points) on 16 vCPUs (AMD EPYC), summing to 87 s.", "BoltzTraP2, band interpolation and Boltzmann transport (8 atoms, 4 bands, 733 irreducible k-points): 26 s on 4 vCPUs (AMD EPYC).", "Together these used 27 vCPU-minutes."]}}